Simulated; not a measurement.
{"formula": "C16H16N2O4S", "space_group": "P2_1", "property": "Bader charges", "method": {"name": "r²SCAN+rVV10, with Bader's analysis of the density", "program": "our DFT code", "known_error": "In our tests on over 100 crystals, our DFT code's and VASP's mean charges of an element differed by 0.01 e in the median, and by about 0.3 e at most, in perchlorates, where our DFT code's match a calculation with all the electrons."}, "notes": ["Sites are numbered by element in the order of the structure's list, and are given only where an element's atoms differ by 0.05 e or more.", "A Bader charge is not an oxidation state: in a salt it's usually smaller, and in an alloy it also counts how the atoms share the space.", "Our own script averages the atoms' charges, and gives any maximum of the density on a bond between two like atoms of a non-metal or metalloid to those atoms.", "The remaining notes are on the crystal's structure and ground state.", "In a crystal of molecules, the gap in r²SCAN+rVV10 was typically 35 to 45% narrower than by G₀W₀ in our tests."], "structure": {"cell": {"a": 7.542, "b": 7.311, "c": 13.692, "beta": 94.68}, "sites": [["C", "2a", 0.036, 0, 0.0939], ["C", "2a", 0.0257, 0.2027, 0.8441], ["C", "2a", 0.0933, 0.8443, 0.145], ["C", "2a", 0.1401, 0.5159, 0.9434], ["C", "2a", 0.1495, 0.1993, 0.4859], ["C", "2a", 0.1916, 0.1005, 0.404], ["C", "2a", 0.2033, 0.2159, 0.8809], ["C", "2a", 0.2234, 0.1499, 0.5785], ["C", "2a", 0.2594, 0.375, 0.9301], ["C", "2a", 0.2683, 0.6405, 0.6904], ["C", "2a", 0.3073, 0.9522, 0.4152], ["C", "2a", 0.3423, 0.0039, 0.5897], ["C", "2a", 0.3839, 0.9049, 0.5075], ["C", "2a", 0.3976, 0.7768, 0.7374], ["C", "2a", 0.4284, 0.9544, 0.6877], ["C", "2a", 0.4522, 0.1973, 0.1966], ["H", "2a", 0.0594, 0.3151, 0.4778], ["H", "2a", 0.1295, 0.1088, 0.0834], ["H", "2a", 0.1341, 0.1394, 0.3318], ["H", "2a", 0.1635, 0.7082, 0.6447], ["H", "2a", 0.1871, 0.6388, 0.9811], ["H", "2a", 0.1883, 0.2248, 0.6426], ["H", "2a", 0.2309, 0.8266, 0.1725], ["H", "2a", 0.2082, 0.5606, 0.7465], ["H", "2a", 0.3383, 0.5472, 0.6444], ["H", "2a", 0.3372, 0.8713, 0.3522], ["H", "2a", 0.3577, 0.3017, 0.169], ["H", "2a", 0.3977, 0.3869, 0.9577], ["H", "2a", 0.3811, 0.0993, 0.239], ["H", "2a", 0.4408, 0.5137, 0.2934], ["H", "2a", 0.475, 0.79, 0.5162], ["H", "2a", 0.5024, 0.1256, 0.1347], ["O", "2a", 0.0268, 0.3925, 0.16], ["O", "2a", 0.1345, 0.5563, 0.283], ["O", "2a", 0.3451, 0.9127, 0.9511], ["O", "2a", 0.4625, 0.6369, 0.1244], ["N", "2a", 0.049, 0.5372, 0.2038], ["N", "2a", 0.3103, 0.9491, 0.7682], ["S", "2a", 0.3684, 0.044, 0.8748]], "relaxed_in": "r²SCAN+rVV10", "starting_structure": "a measured one from the Crystallography Open Database"}, "values": {"mean_charges_e": {"C": 0.02, "H": 0.07, "O": -0.92, "N": -0.44, "S": 3.16}, "charges_of_unlike_sites_e": {"C1": 0.01, "C2": 0.23, "C3": 0.02, "C4": 0.0, "C5": -0.04, "C6": -0.05, "C7": -0.17, "C8": -0.04, "C9": -0.02, "C10": -0.01, "C11": -0.04, "C12": -0.02, "C13": -0.04, "C14": 0.27, "C15": 0.24, "C16": -0.01, "H1": 0.06, "H2": 0.09, "H3": 0.06, "H4": 0.04, "H5": 0.12, "H6": 0.05, "H7": 0.12, "H8": 0.03, "H9": 0.03, "H10": 0.04, "H11": 0.04, "H12": 0.14, "H13": 0.03, "H14": 0.11, "H15": 0.07, "H16": 0.04, "O1": -0.47, "O2": -0.48, "O3": -1.36, "O4": -1.37, "N1": 0.4, "N2": -1.28}, "mean_basin_volumes_Å3": {"C": 10.6, "H": 6.4, "O": 17.2, "N": 9.3, "S": 5.5}}, "ground_state": {"method": "r²SCAN+rVV10", "program": "our DFT code", "energy_above_hull_meV_per_atom": 333, "magnetic_order": "none"}, "notes_on_the_results": {"notes": ["The basins leave out 3% of the cell, where the density is under 0.001 electrons per bohr³."]}, "run_times": {"this_property": ["Our DFT code, r²SCAN+rVV10 single point with Bader charges (78 atoms, 60 k-points): 91 s on 16 vCPUs (Intel Xeon)."]}}